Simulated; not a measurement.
{"formula": "La6Pt5Au", "space_group": "C2/m", "property": "relaxed structure and formation energy", "method": {"name": "r²SCAN", "program": "our DFT code", "known_error": "On alloys and other crystals with few anions or none in our tests, it missed measured formation enthalpies by 0.05 eV per atom and volumes by 1.5% on average. Its competing phases and elements may have used any of our builds. Put on one zero, their energies agreed within 0.13 meV per atom in nine of ten, but about one magnetic run in fifty ended in another state."}, "notes": ["A learned potential took the relaxation's first steps, and DFT finished it. No distortion of lower symmetry was looked for, except any that an order of spins or orbitals brings, so the crystal may be unstable against one.", "The values with spin–orbit coupling rest on a further run, with no atom moved. All the others leave it out. In our tests on six compounds, our DFT code and VASP differed by 0.01 eV per atom on average in the coupling's effect on the formation energy.", "The hull is built from a list of measured and predicted phases of these elements, in the same method. Most of those were relaxed by a learned potential and then loosely by DFT, which in a few left the potential's cell as it was.", "In our tests the cohesive energies of 22 transition metals missed by 0.4 eV per atom on average, and a compound carries its elements' errors in proportion.", "The states at the Fermi level are averaged over about 0.1 eV.", "A label such as La1 counts that element's sites, in the structure's order.", "The formation energy is relative to double hcp La, fcc Pt and fcc Au.", "Our list of phases has no other structure of this formula, so none was compared."], "structure": {"cell": {"a": 7.409, "b": 12.826, "c": 7.383, "beta": 109.55}, "sites": [["La", "4i", 0.2383, 0, 0.7531], ["La", "8j", 0.2414, 0.1726, 0.2432], ["Pt", "2a", 0, 0, 0], ["Pt", "4g", 0, 0.3376, 0], ["Pt", "4h", 0, 0.1674, 0.5], ["Au", "2d", 0, 0.5, 0.5]], "relaxed_in": "r²SCAN", "before_relaxation": {"source": "a calculated one from the Alexandria database", "space_group": "C2/m", "cell": {"a": 7.428, "b": 12.825, "c": 7.408, "beta": 109.45}, "sites": [["La", "4i", 0.2384, 0, 0.7529], ["La", "8j", 0.2414, 0.1726, 0.2429], ["Pt", "2a", 0, 0, 0], ["Pt", "4g", 0, 0.3378, 0], ["Pt", "4h", 0, 0.1676, 0.5], ["Au", "2d", 0, 0.5, 0.5]]}}, "values": {"formation_energy_eV_per_atom": -1.185, "energy_above_hull_meV_per_atom": 27, "cohesive_energy_eV_per_atom": 5.8, "band_gap_eV": 0.0, "states_at_fermi_level_per_eV_per_atom": 0.51, "unenhanced_sommerfeld_coefficient_mJ_per_K2_per_mol_of_atoms": 1.2, "density_g_per_cm3": 10.08, "volume_Å3_per_atom": 27.55, "magnetic_order": "none", "formation_energy_with_spin_orbit_eV_per_atom": -1.138, "band_gap_with_spin_orbit_eV": 0.0, "states_at_fermi_level_with_spin_orbit_per_eV_per_atom": 0.51, "dimensions_of_bonding": 3, "is_polar": false, "nearest_neighbours_Å": {"La–Pt": 2.93, "La–Au": 3.11}, "neighbours": {"La1": "5 Pt (1 at 2.93, 2 at 3.00 and 2 at 3.01 Å) and 1 Au at 3.11 Å", "La2": "5 Pt at 2.96 to 3.04 Å and 1 Au at 3.12 Å", "Pt1": "6 La (2 at 2.93 and 4 at 3.03 Å) [octahedron, angles 86 to 94°]", "Pt2": "6 La (2 at 2.96, 2 at 3.01 and 2 at 3.04 Å) [octahedron, angles 87 to 94°]", "Pt3": "6 La (2 at 3.00 and 4 at 3.01 Å) [octahedron]", "Au": "6 La (2 at 3.11 and 4 at 3.12 Å) [octahedron]"}, "lowest_mixture_of_other_formulas": [{"formula": "LaPt", "space_group": "Cmcm", "share_of_atoms": 0.667, "formation_energy_eV_per_atom": -1.273, "structure_is_from": "the Materials Project"}, {"formula": "La2PtAu", "space_group": "Pmma", "share_of_atoms": 0.333, "formation_energy_eV_per_atom": -1.089, "structure_is_from": "our own calculations"}], "energy_above_that_mixture_meV_per_atom": 27}, "notes_on_the_results": {"notes": ["The relaxed crystal is itself among the listed phases, one from Alexandria.", "No lower state came from starting with parallel or opposed spins."]}, "run_times": {"relaxation_and_ground_state": ["The learned potential PET-MAD, first guess at the structure, which DFT may not use (12 atoms): 20 s on 4 vCPUs (AMD EPYC).", "Our DFT code, r²SCAN single point, 3 runs (12 atoms): from 18 s (3×3×3 k-mesh, spin-polarised) to 22 s (5×5×5 k-mesh, light settings) on 4 vCPUs (AMD EPYC), summing to 59 s.", "Our DFT code, r²SCAN single point, 9 runs: from 13 s (12 atoms, 5×5×5 k-mesh, spin-polarised, light settings) to 33 s (24 atoms, 60 k-points, spin-polarised, light settings) on 16 vCPUs (AMD EPYC), summing to 2.8 min.", "Our DFT code, r²SCAN relaxation (12 atoms, 5×5×5 k-mesh, 4 steps): 18 s on 16 vCPUs (AMD EPYC).", "Our DFT code, r²SCAN single point with band energies (12 atoms, 135 k-points, bands at 211 k-points): 28 s on 16 vCPUs (AMD EPYC).", "Our DFT code, r²SCAN single point with density of states (12 atoms, 4×4×4 k-mesh, 8×8×8 k-mesh for the density of states): 15 s on 16 vCPUs (AMD EPYC).", "Our DFT code, r²SCAN+SOC single point with density of states (12 atoms, 4×4×4 k-mesh, 8×8×8 k-mesh for the density of states): 83 s on 16 vCPUs (AMD EPYC).", "Together these used 89 vCPU-minutes."]}}